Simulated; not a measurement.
{"formula": "ZnPdBr6", "space_group": "C2/m", "property": "electric field gradients and quadrupole couplings", "method": {"name": "r²SCAN+rVV10", "program": "dft", "known_error": "In our tests on 74 crystals, 83 quadrupole couplings of various elements lay typically 10% from the measured ones, and within 25% four times in five, though small ones can be far off."}, "notes": ["The gradients are for atoms at rest. Vzz is the tensor's principal value of largest size. A coupling is the size of eQVzz/h, for the isotope's tabulated quadrupole moment Q (Stone, IAEA, INDC(NDS)-0833, 2021). A site's number counts its element's sites in the structure's order."], "caution": "The crystal's structure or ground state is in some doubt; see the notes after the results.", "structure": {"cell": {"a": 7.905, "b": 10.412, "c": 6.398, "beta": 110.46}, "sites": [["Zn", "2a", 0, 0, 0], ["Pd", "2c", 0, 0, 0.5], ["Br", "4i", 0.2693, 0, 0.3856], ["Br", "8j", 0.1285, 0.1659, 0.7929]], "relaxed_in": "r²SCAN+rVV10", "starting_structure": "a calculated one from the Alexandria database"}, "values": {"sites": {"Zn": {"Vzz_1e21_V_per_m2": 1.12, "asymmetry": 0.29, "isotope": "67Zn", "quadrupole_coupling_size_MHz": 3.3, "highest_NQR_line_MHz": 0.975}, "Pd": {"Vzz_1e21_V_per_m2": null}, "Br1": {"Vzz_1e21_V_per_m2": 50.8, "asymmetry": 0.62, "Vzz_axis": "towards a neighbouring Pd", "isotope": "79Br", "quadrupole_coupling_size_MHz": 379, "highest_NQR_line_MHz": 201}, "Br2": {"Vzz_1e21_V_per_m2": 51.6, "asymmetry": 0.57, "Vzz_axis": "towards a neighbouring Pd", "isotope": "79Br", "quadrupole_coupling_size_MHz": 385, "highest_NQR_line_MHz": 202}}}, "ground_state": {"method": "r²SCAN+rVV10", "program": "dft", "energy_above_hull_meV_per_atom": 64, "magnetic_order": "none"}, "notes_on_the_results": {"notes": ["In 10²¹ V/m², Vzz comes out as +1.81 (asymmetry 0.43) at Pd. That isn't given as a value, since it's what is left of large parts that cancel, on which our codes have disagreed.", "By Löwdin's projections, Br1's p orbital along the axis of Vzz holds 1.49 electrons, and the two across it 1.92 each on average; Br2's p orbital along the axis of Vzz holds 1.48 electrons, and the two across it 1.92 each on average. These counts move charge from anions to cations, so they compare only between sites with like neighbours, and to about 0.03 electron. In our tests such counts followed large changes of a gradient, but not always those of about 10%.", "The remaining notes are on the crystal's structure and ground state.", "In our tests on compounds of Rh, Ir, Pd, Pt or Au with oxygen or a halogen, so narrow a gap in r²SCAN+rVV10 was typically 45 to 65% narrower than HSE06's, which may itself be too wide."]}, "run_times": {"this_property": ["r²SCAN+rVV10 single point with electric field gradients (8 atoms, 160 k-points): 28 s on 4 vCPUs (Intel Xeon).", "r²SCAN+rVV10 single point (8 atoms, 160 k-points): 37 s on 4 vCPUs (Intel Xeon).", "Together these used 4.3 vCPU-minutes."]}}